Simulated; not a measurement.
{"formula": "Mg2TiZn3", "space_group": "P4/mmm", "property": "orbital make-up of the electronic states", "method": {"name": "r²SCAN, with Löwdin's projections of the states", "program": "our DFT code", "known_error": "In our tests on 61 crystals, our DFT code and VASP agreed within 0.05 eV on a centre and 1 point on a share nine times in ten, but another choice of orbitals often changes a share by 10 to 60% of itself, and typically moves a centre by 0.1 eV, or by 0.3 for an early metal's d and 0.7 for a metal's p."}, "notes": ["Our DFT code projects the states on free atoms' orbitals, made orthogonal by Löwdin's method, and our own script averages over energy, so counts and shares are approximate.", "A shell's centre is the mean energy of the middle 80% of its filled states, over all its element's atoms, and its marks are the means around their 10% and 90% points. Its count includes its share of the bonds, so a formally empty shell has one too.", "In our tests against measurement (in arXiv:1505.05245 and arXiv:2007.11150), r²SCAN put the d states of Zn and Cd 1.6 to 3.2 eV too high.", "Energies are from the Fermi level, and states are counted down to −17 eV. A shell may have gaps between its marks, so its centre is a mean and needn't be a level. Weight in a distant band can pull a mark far out, and the centre too.", "Densities of states are of both spins, and are converged to about 5%, except beside narrow peaks and in dips. Those at the Fermi level are averaged over about 0.1 eV, so beside a steep edge they take in its tail."], "caution": "Some of these results are doubtful; see the notes after them.", "structure": {"cell": {"a": 3.103, "c": 10.273}, "sites": [["Mg", "2g", 0, 0, 0.3268], ["Ti", "1a", 0, 0, 0], ["Zn", "1d", 0.5, 0.5, 0.5], ["Zn", "2h", 0.5, 0.5, 0.1553]], "relaxed_in": "r²SCAN", "starting_structure": "a calculated one from the Alexandria database"}, "values": {"filled_shells": {"Ti 3d": {"electrons_per_atom": 3.3, "centre_eV": -1.37, "lower_mark_eV": -4.4, "upper_mark_eV": -0.2}, "Zn 3d": {"electrons_per_atom": 10.0, "centre_eV": -7.6, "lower_mark_eV": -7.8, "upper_mark_eV": -7.3}}, "states_at_the_fermi_level_per_eV_per_atom": 0.4, "mean_states_per_eV_per_atom_in_ranges_from_the_fermi_level": {"−1.5 to 0 eV": 0.47, "−0.3 to 0 eV": 0.46, "0 to 0.3 eV": 0.38, "0 to 1.5 eV": 0.51}, "shares_at_the_fermi_level_percent": {"Ti 3d": 55, "Zn 3d": 1, "the rest": 43}, "states_at_the_fermi_level_per_eV_per_atom_of_its_element": {"Ti 3d": 1.34, "Zn 3d": 0.009}}, "ground_state": {"method": "r²SCAN", "program": "our DFT code", "energy_above_hull_meV_per_atom": 59, "magnetic_order": "none"}, "notes_on_the_results": {"notes": ["Within 1.5 eV of the Fermi level the density of states, per eV and atom and averaged over about 0.1 eV, is highest (0.91) at the upper end of that range. Within 1.5 eV of the Fermi level it is lowest (0.37) at +0.50 eV.", "The rest of the states lies in shells that aren't named, such as most elements' outer s, or in no orbital, as between the atoms. At the Fermi level it is so large that the named shells are a poor description. Most metals' empty p shells aren't projected on, so their neighbours' counts and shares take in part of that weight."]}, "run_times": {"this_property": ["Our DFT code, r²SCAN single point with density of states (6 atoms, 484 k-points, 3,087-point k-mesh for the density of states): 22 s on 4 vCPUs (AMD EPYC)."]}}